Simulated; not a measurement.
{"step": "Si• + HCl → Si–Cl + H", "site": "a dangling bond on Si, backed by two Si and one O", "place": "1.2 Å into the Si from interface 1, Si(001) under SiO₂", "stack": "SiO₂ on Si(001)", "series": ["a molecule that passivates one dangling bond and frees an H atom (at H133, a dangling bond on Si, backed by two Si and one O) in a stack of SiO₂ on Si(001), by the molecule", "the step X• + HCl → X–Cl + H (X is the site's own atom), at the dangling bonds in a stack of SiO₂ on Si(001)"], "model": "The clean cell has 258 atoms and is 12.2 × 12.2 Å in the plane. It repeats 18 Å of Si and 12 Å of amorphous SiO₂, with no vacuum. In the plane the Si has r²SCAN's lattice constant (a = 5.444 Å). The film is one small, fully bonded network of about 2.3 g/cm³, which stands in for the glass. The channel's atoms with one, two and three bonds to O number 2, 6 and 2 at interface 1, and 4, 5 and 2 at interface 2. The cell is one of 48 networks that were annealed by switching bonds under a model of springs, with six H atoms on chosen sorts of site. The learned potential PET-MAD relaxed the lowest, and r²SCAN chose among eight for a low energy, a clean gap, a small field in the channel and a usual density. The cell was aged until 47 anneals and pushes with PET-MAD proposed nothing that r²SCAN put 0.01 eV lower. r²SCAN then relaxed its atoms and its period. A real interface has many local structures, and this is only one.", "method": "Plane-wave PAW DFT in our DFT code, with waves that fade out about a cutoff of 510 eV and end at 561, the one k-point (¼, ¼, ¼) and 0.01 eV of Gaussian smearing. A model of springs sketched routes for this step, with its possible partners and the sides from which they meet. A learned potential followed those, and proposed 4 routes. The meta-GGA r²SCAN took a single point at each one's top, and relaxed the ends of each, with all atoms free in a fixed lattice. It ran a climbing-image nudged elastic band of five inner images on 3 of them, and the one with about the lowest top is given, with a preference for the named bonds and for low ends. The values in the screened hybrid HSE06, the double range-separated hybrid HISS, the long-range corrected hybrid LC-ωPBE, r²SCAN+rVV10 and the GGA RPBE are single points on r²SCAN's structures. The periodic images of each stage's fitted dipole are removed by this study's own model of layered dielectrics. Every functional's start, top and end were solved with a search for lower electronic states. This is one step at one site of one model, and another mechanism can be lower. The energies have no vibrations, tunnelling or temperature.", "known_errors": "Against 10 measured activation energies of H₂'s reaction with dangling bonds and of the H's loss, with zero-point terms, HSE06 was 0.35 eV off on average (16% of their size). That missed our marks, but beat predicting no change between like cases. The others' mean misses were: HISS 0.36 eV (17%), r²SCAN 0.39 eV (18%). At the Si and Ge of a channel, its barriers counted from H₂ in the gas were on average 0.33 eV too low (21%), and its energies to free an H atom 0.48 eV too high (18%). Some of the measured barriers count from H₂ dissolved in the oxide, which could move that first error by 0.1 eV (6%) either way. Those are all in Si, SiGe, SiC or SiO₂, and no other material's, passivant's or step's energy was checked. In 162 cases drawn at random, a wider search from another seed found a top over 0.1 eV lower in r²SCAN for 11, by up to 1.05 eV (65% of its barrier). In 124 cases, VASP's r²SCAN barrier on the same structures differed by 0.01 eV on average (0.9%). A site alone was relaxed once from the clean stack's structure, with no search for lower forms. ", "notes": ["In r²SCAN the H that is given off ends bonded to Si119, and not as a free atom.", "In r²SCAN the program warned that an end may lie above its minimum, which would make the barrier from it too low.", "In r²SCAN the path passes a well of at least 0.59 eV, so it is more than one step, and only one of its tops was climbed.", "In r²SCAN the path dips at least 0.59 eV under its start on that side of the top, so the barrier from that dip is higher.", "In r²SCAN the path dips at least 0.18 eV under its end on that side of the top, so the barrier from that dip is higher.", "The hybrids' values are single points on r²SCAN's path.", "In HSE06, HISS, LC-ωPBE, r²SCAN, r²SCAN+rVV10 and RPBE the top has an electron in the stack's own bands, or on atoms further from the site. Its energy then may depend on this thin cell, so no barrier or reaction energy uses it."], "conventions": "The reaction energy is the end's less the start's. Each is this route's own local minimum, with the reactants or the products side by side, and their lowest form can lie well under it. Atoms keep their numbers in the clean stack, but for added ones and the site's own H, which follow those, and z runs across the layers. Each near atom is given in one periodic image, so a bond may cross the cell's edge. An IAO charge is an atom's charge in our DFT code's intrinsic atomic orbitals.", "bonds_in_r²SCAN": {"broken": ["Si109–Si119", "Cl259–H260"], "formed": ["Si119–H260", "Si128–Cl259"]}, "reaction_energy_eV": {"HSE06": -0.86, "HISS": -0.83, "LC-ωPBE": -0.78, "r²SCAN": -0.95, "r²SCAN+rVV10": -0.94, "RPBE": -0.95}, "eV over the neutral dangling bond alone and HCl in the gas": {"start": {"HSE06": 0.51, "HISS": 0.43, "LC-ωPBE": 0.48, "r²SCAN": 0.32, "r²SCAN+rVV10": 0.04, "RPBE": 1.1}, "end": {"HSE06": -0.35, "HISS": -0.4, "LC-ωPBE": -0.3, "r²SCAN": -0.64, "r²SCAN+rVV10": -0.89, "RPBE": 0.15}}, "eV over the neutral passivated site alone and a free H atom": {"start": {"HSE06": 0.22, "HISS": 0.28, "LC-ωPBE": 0.34, "r²SCAN": 0.12, "r²SCAN+rVV10": 0.05, "RPBE": 0.31}, "end": {"HSE06": -0.64, "HISS": -0.55, "LC-ωPBE": -0.44, "r²SCAN": -0.83, "r²SCAN+rVV10": -0.89, "RPBE": -0.64}}, "reaction_energy_between_the_separated_parts_eV": {"HSE06": 0.28, "HISS": 0.15, "LC-ωPBE": 0.14, "r²SCAN": 0.19, "r²SCAN+rVV10": -0.01, "RPBE": 0.79}, "agreement_of_the_functionals": {"all_give_the_reaction_energy_one_sign": true}, "paths": {"r²SCAN": {"distance_along_it_angstrom": [0.0, 1.85, 3.73, 5.3, 7.63, 9.65, 10.45], "uncorrected_energy_eV": [0.0, -0.59, 0.38, -1.14, -0.83, -0.88, -0.96], "lengths_angstrom": {"Si109–Si119": [2.39, 2.38, 2.38, 2.39, 2.38, 2.53, 2.74], "Si119–H260": [4.23, 3.61, 4.52, 5.2, 3.15, 1.57, 1.55], "Si128–Cl259": [3.04, 2.13, 2.36, 2.04, 2.05, 2.05, 2.05], "Cl259–H260": [1.33, 1.96, 1.32, 2.94, 2.77, 2.7, 2.72]}}}, "hydrogen's_vibrations_in_r²SCAN": {"moving_atoms_with_all_others_held": ["H260"], "harmonic_modes_per_cm": {"start": [612, 756, 2206], "top": [169, 467, 2022], "end": [527, 631, 1820]}, "note": "The top's unstable mode needs atoms that are held here, so it isn't among these, and the top's zero-point term keeps a mode too many.", "zero_point_energy_to_add_eV": {"barrier": {"H": -0.057, "D": -0.04}, "reverse_barrier": {"H": -0.02, "D": -0.014}, "reaction_energy": {"H": -0.037, "D": -0.026}}}, "electrons_in_HSE06": {"gap of Si, eV": 1.13, "start": {"iao_charges": {"Cl259": -0.2, "H260": 0.24, "Si128": 0.53}, "hirshfeld_spins": {"Si128": 0.52, "Si112": 0.09}, "localised orbitals over the valence edge of Si": [{"eV": 0.35, "spin": "up", "filling": 1.0, "largest_shares": {"Si128": 0.42, "Si112": 0.09, "Cl259": 0.07}}]}, "top": {"iao_charges": {"Cl259": 0.04, "H260": 0.23, "Si128": 0.75}, "hirshfeld_spins": {"Si128": 0.05, "Si127": 0.05, "Si117": 0.04, "Si124": 0.04}}, "end": {"iao_charges": {"Cl259": -0.27, "H260": -0.07, "Si128": 0.85}, "hirshfeld_spins": {"Si109": 0.29, "H260": 0.11, "Si119": 0.1, "Si129": 0.07}, "localised orbitals over the valence edge of Si": [{"eV": 0.85, "spin": "down", "filling": 0.0, "largest_shares": {"Si109": 0.24, "H260": 0.12, "Si119": 0.08, "Si129": 0.07}}]}}, "ends_in_r²SCAN": {"start": [{"atom": "Cl259", "bonds_angstrom": {"H260": 1.328}}, {"atom": "H260", "bonds_angstrom": {"Cl259": 1.328}}, {"atom": "Si128", "bonds_angstrom": {"O181": 1.646, "Si112": 2.304, "Si117": 2.322}, "bond_angles_degrees": [105.4, 105.7, 115.7]}], "end": [{"atom": "Cl259", "bonds_angstrom": {"Si128": 2.051}}, {"atom": "H260", "bonds_angstrom": {"Si119": 1.545}}, {"atom": "Si128", "bonds_angstrom": {"O181": 1.623, "Cl259": 2.051, "Si117": 2.315, "Si112": 2.332}, "bond_angles_degrees": [103.8, 106.4, 107.2, 107.9, 114.9, 115.9]}]}, "near_atoms_in_r²SCAN_angstrom": {"start": {"H260": [0.19, 1.01, 0.63], "Cl259": [-0.28, -0.24, 0.62], "O216": [0.62, 2.53, 0.42], "Si128": [1.69, -1.35, -1.41], "Si127": [-2.2, -1.88, -1.28], "O239": [-1.79, -2.66, 0.12], "Si129": [0.27, 2.97, -1.16], "Si117": [-0.26, -1.75, -2.62], "Si118": [-1.47, 1.77, -2.26], "Si124": [-3.1, 0.42, -1.02], "O221": [-0.58, 0.96, 3.24], "O199": [0.04, -1.62, 3.25], "O181": [2.12, -2.81, -0.78], "Si162": [0.48, -0.15, 3.75], "O213": [1.97, 0.25, 3.22], "O232": [-2.95, 1.49, 2.19], "Si153": [1.05, 3.56, 1.63], "O222": [2.12, 2.77, 2.49], "Si112": [3.5, -0.65, -2.65], "Si119": [2.32, 3.09, -2.38], "O203": [-0.25, 4.0, 2.45], "O256": [4.82, 0.16, 0.18], "Si110": [2.88, 1.28, -3.81], "Si130": [2.63, -4.32, -1.14], "O196": [4.62, 2.75, 0.21], "Si107": [0.37, -3.61, -3.92], "Si166": [5.15, 1.47, 1.05], "Si123": [5.33, -0.51, -1.21], "Si121": [4.24, 3.7, -1.07], "Si109": [1.74, 4.9, -3.82]}, "top, those over 0.1 Å from the start": {"H260": [0.0, 0.0, 0.0], "Cl259": [1.23, -0.34, 0.33], "Si128": [1.7, -1.55, -1.64], "O239": [-1.72, -2.61, 0.18], "O221": [-0.61, 0.86, 3.08], "O199": [0.1, -1.63, 3.17]}, "end, those over 0.1 Å from the start": {"H260": [2.42, 1.62, -1.12], "Cl259": [1.15, -0.33, 0.28], "O216": [0.42, 2.58, 0.5], "Si129": [0.18, 2.98, -1.06], "O221": [-0.57, 0.88, 3.11], "Si119": [2.36, 2.81, -2.11], "O203": [-0.15, 4.14, 2.55], "O196": [4.73, 2.81, 0.27]}}, "other_routes_in_r²SCAN": ["Its top lies 0.25 eV under the given one's, and in it Si112–Si128 also breaks.", "Its top lies 0.07 eV over the given one's."], "run_times": ["r²SCAN relaxation in our DFT code (258 atoms): 66 s on 16 vCPUs (AMD EPYC).", "r²SCAN single point with a search for lower states in our DFT code, 6 runs (257 to 259 atoms): 109 to 183 s each on 16 vCPUs (AMD EPYC).", "sketches of the reaction's routes from a model of springs, 2 runs: 2 to 6 s each on 2 vCPUs (AMD EPYC).", "searches for saddles and their ends with a learned potential, and not DFT, 2 runs (259 atoms): 69 to 80 s each on one shared H100.", "r²SCAN single point in our DFT code, 12 runs (259 atoms): 62 to 94 s each on 16 vCPUs (AMD EPYC).", "r²SCAN relaxation of a reaction's end in our DFT code, 31 runs (257 to 259 atoms): 82 to 356 s each on 16 vCPUs (AMD EPYC, Intel Xeon).", "r²SCAN elastic band in our DFT code, 7 runs (259 atoms): 825 to 1,885 s each on 32 vCPUs (AMD EPYC).", "HSE06 single point with a search for lower states in our DFT code (259 atoms): 795 s on 32 vCPUs (Intel Xeon).", "HSE06 single point with a search for lower states in our DFT code, 5 runs (257 to 259 atoms): 32 to 44 s each on one H200.", "HISS single point with a search for lower states in our DFT code, 6 runs (257 to 259 atoms): 51 to 66 s each on one H200.", "RPBE single point with a search for lower states in our DFT code, 6 runs (257 to 259 atoms): 63 to 125 s each on 16 vCPUs (AMD EPYC).", "r²SCAN+rVV10 single point with a search for lower states in our DFT code, 6 runs (257 to 259 atoms): 92 to 153 s each on 16 vCPUs (AMD EPYC).", "LC-ωPBE single point with a search for lower states in our DFT code, 6 runs (257 to 259 atoms): 83 to 167 s each on one H200.", "r²SCAN displacements of hydrogen in our DFT code, 3 runs (259 atoms): 295 to 323 s each on 16 vCPUs (AMD EPYC).", "search of the reaction's routes with the learned potential PET-MAD (259 atoms): 749 s on 16 vCPUs (Intel Xeon)."]}